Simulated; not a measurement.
{"formula": "HoNiO3", "space_group": "Pnma", "property": "magnetic ground state among collinear orders", "method": {"name": "r²SCAN+U (U = 2.4 eV on Ni)", "program": "our DFT code", "known_error": "On oxides and halides with a U in our tests, it told rightly whether a magnet has a net moment or is an antiferromagnet in 158 of 184, missed measured ordered moments by 0.3 μB on average, and gave an order to 10 of 11 that really have none. Its competing phases and elements may have used one too. Put on one zero, their energies agreed within 0.13 meV per atom in nine of ten, but about one magnetic run in fifty ended in another state."}, "notes": ["The moments are spins alone, and a site's is that within a sphere whose radius is about 0.4 of its atom's shortest bond.", "A label such as O1 counts that element's sites, in the structure's order.", "The polarisation is averaged over about 0.1 eV.", "Ho is calculated as trivalent, with its 4f electrons held in the core, so their moment and levels are left out. Its PAW file is pslibrary's, regenerated with an added f projector that was set by agreement with VASP."], "caution": "Some of these results are doubtful; see the notes after them.", "values": {"magnetic_order_without_4f_moments": "ferromagnetic", "kind_of_order_is_decided_in_this_method": true, "net_moment_without_4f_moments_μB_per_formula_unit": 1.0, "magnetisation_without_4f_moments_T": 0.22, "site_moments_without_4f_moments_μB": {"Ni": 1.14, "O1": -0.07, "O2": -0.06}, "spin_polarisation_at_fermi_level_percent_without_4f_moments": 100, "whole_band_gap_of_the_insulating_spin_eV": 2.86, "list_of_orders": [{"order": "parallel spins", "energy_meV_per_magnetic_atom": 0}, {"order": "spins opposed in half of the Ni–Ni pairs at 3.68 Å, none at 3.78 Å and none at 5.14 Å", "energy_meV_per_magnetic_atom": 42}, {"order": "spins opposed in all of the Ni–Ni pairs at 3.68 Å, none at 3.78 Å and none at 5.14 Å", "energy_meV_per_magnetic_atom": 64}, {"order": "spins opposed in none of the Ni–Ni pairs at 3.68 Å, half at 3.78 Å and all at 5.14 Å", "energy_meV_per_magnetic_atom": 64}, {"order": "spins opposed in all of the Ni–Ni pairs at 3.68 Å, all at 3.78 Å and none at 5.14 Å (0.9 μB on Ni)", "energy_meV_per_magnetic_atom": 208}]}, "structure": {"cell": {"a": 5.532, "b": 7.362, "c": 5.141}, "sites": [["Ho", "4c", 0.0777, 0.25, 0.4788], ["Ni", "4a", 0, 0, 0], ["O", "4c", 0.4704, 0.25, 0.6036], ["O", "8d", 0.1935, 0.5515, 0.6948]], "relaxed_in": "r²SCAN+U (U = 2.4 eV on Ni)", "starting_structure": "a calculated one from the Materials Project"}, "ground_state": {"method": "r²SCAN+U", "program": "our DFT code", "energy_above_hull_meV_per_atom": 0}, "notes_on_the_results": {"notes": ["By their coarse meshes of k-points, the list's energies can be several meV off.", "The pairs that O bridges at over 140° are Ni–O–Ni at 3.68 Å (146°) and 3.78 Å (147°).", "This is the lowest state found from 17 collinear starts. The list's distances and energies, per Ni, are from rougher runs with fewer k-points, on the structure relaxed from parallel spins. With the two compared states relaxed and with the full k-points, the best other state (spins opposed in all of the pairs at 3.68 Å, none at 3.78 Å and none at 5.14 Å) lies 38 meV per Ni higher. The list leaves out further states, from +71 up.", "The best other state, which lay at +64 meV per Ni in the rougher runs, has relaxed into a structure that differs from the ground state's by a strain of up to 2.1% and shifts of up to 0.06 Å. A start with parallel spins that is relaxed from there reaches no clearly lower form.", "The electrons with a U may settle in several states, and this is the lowest that a search found in this cell.", "It is a half-metal, with its gap in the minority spin.", "The crystal comes out as a metal with its U, which suits insulators: a U favours moments, and an order of charges or orbitals that would open a gap can be missed."]}}